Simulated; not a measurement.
{"formula": "ThHTeI", "space_group": "R3m", "property": "orbital make-up of the electronic states", "method": {"name": "r²SCAN+rVV10, with Löwdin's projections of the states", "program": "our DFT code", "known_error": "In our tests on 61 crystals, our DFT code and VASP agreed within 0.05 eV on a centre and 1 point on a share nine times in ten, but another choice of orbitals often changes a share by 10 to 60% of itself, and typically moves a centre by 0.1 eV, or by 0.3 for an early metal's d and 0.7 for a metal's p."}, "notes": ["Our DFT code projects the states on free atoms' orbitals, made orthogonal by Löwdin's method, and our own script averages over energy, so counts and shares are approximate.", "A shell's centre is the mean energy of the middle 80% of its filled states, over all its element's atoms, and its marks are the means around their 10% and 90% points. Its count includes its share of the bonds, so a formally empty shell has one too.", "Energies are from the valence-band top, and states are counted down to −12 eV, or −17 for Th 6d, Te 5s, Te 5p and I 5p. A shell may have gaps between its marks, so its centre is a mean and needn't be a level. Weight in a distant band can pull a mark far out, and the centre too.", "The shares of the highest filled and the lowest empty state are means over any states that are degenerate with them. Those within 0.3 eV can differ, since a flatter band nearby can outweigh that state.", "In reality the 5f states of Th are much changed by spin–orbit coupling and by correlation, which are left out, so their figures are only a rough guide.", "The rest of the states lies in shells that aren't named, such as most elements' outer s, or in no orbital, as between the atoms. Most metals' empty p shells aren't projected on, so their neighbours' counts and shares take in part of that weight.", "The d shell of Th is wide enough to take in part of the neighbours' states, so its weight in the filled states can be too high.", "The f shell of Th is empty in the free atom, so its count is mixed in from other states, and its weight in the filled states depends much on the projection.", "r²SCAN puts the empty f levels of Th too low, so their share of the lowest empty states can be too high.", "These states are calculated without spin–orbit coupling, which would split I 5p, Te 5p, Th 5f and Th 6d.", "The remaining notes are on the crystal's structure and ground state.", "The gap in r²SCAN+rVV10 is typically 20 to 30% too narrow, by our tests.", "With spin–orbit coupling a gap in r²SCAN+rVV10 is usually too narrow, so it needn't be nearer the real one than the gap without."], "values": {"filled_shells": {"Th 6d": {"electrons_per_atom": 2.5, "centre_eV": null, "lower_mark_eV": null, "upper_mark_eV": -0.6}, "Th 5f": {"electrons_per_atom": 0.6, "centre_eV": -1.35, "lower_mark_eV": -3.5, "upper_mark_eV": -0.3}, "H 1s": {"electrons_per_atom": 1.1, "centre_eV": -3.4, "lower_mark_eV": -4.6, "upper_mark_eV": -1.4}, "Te 5s": {"electrons_per_atom": 1.7, "centre_eV": -9.58, "lower_mark_eV": -9.8, "upper_mark_eV": -7.7}, "Te 5p": {"electrons_per_atom": 4.3, "centre_eV": -1.05, "lower_mark_eV": -2.6, "upper_mark_eV": -0.4}, "I 5p": {"electrons_per_atom": 5.1, "centre_eV": -2.79, "lower_mark_eV": -4.1, "upper_mark_eV": -1.6}}, "shares_within_0.3_eV_of_the_valence_band_top_percent": {"Te 5p": 67, "Th 5f": 14, "Th 6d": 8, "H 1s": 5, "I 5p": 3, "Te 5s": 1, "the rest": 3}, "shares_within_0.3_eV_of_the_conduction_band_bottom_percent": {"Th 5f": 52, "Th 6d": 33, "Te 5p": 5, "I 5p": 3, "H 1s": 1, "the rest": 6}, "shares_of_the_highest_filled_state_percent": {"Te 5p": 68, "Th 5f": 15, "Th 6d": 5, "H 1s": 5, "I 5p": 3, "Te 5s": 1, "the rest": 2}, "shares_of_the_lowest_empty_state_percent": {"Th 6d": 42, "Th 5f": 37, "Te 5p": 9, "I 5p": 2, "H 1s": 1, "Te 5s": 1, "the rest": 8}}, "structure": {"cell": {"a": 4.163, "c": 22.671}, "sites": [["Th", "3a", 0, 0, 0], ["H", "3a", 0, 0, 0.3278], ["Te", "3a", 0, 0, 0.754], ["I", "3a", 0, 0, 0.5684]], "relaxed_in": "r²SCAN+rVV10", "starting_structure": "a calculated one from the Alexandria database"}, "ground_state": {"method": "r²SCAN+rVV10", "program": "our DFT code", "energy_above_hull_meV_per_atom": 0, "magnetic_order": "none"}, "notes_on_the_results": {"notes": ["Part of Th 6d lies far down, among the s bands, which pull its lower mark down to −7.9 eV, and can pull its centre too, which comes out at −2.71 eV, so neither is given as a value."]}, "run_times": {"this_property": ["Our DFT code, r²SCAN+rVV10 single point with density of states (4 atoms, 7×7×7 k-mesh, 16×16×16 k-mesh for the density of states): 32 s on 16 vCPUs (Intel Xeon)."]}}